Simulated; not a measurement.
{"formula": "Ag2Ga2TeSe3", "space_group": "C2", "property": "relaxed structure and formation energy", "method": {"name": "r²SCAN+rVV10", "program": "dft", "known_error": "On compounds with a large volume per atom in our tests, it missed measured formation enthalpies by 0.06 eV per atom and volumes by 1.7% on average. Its competing phases and elements may have used one too. Put on one zero, their energies agreed within 0.13 meV per atom in nine of ten, but about one magnetic run in fifty ended in another state."}, "notes": ["A learned potential took the relaxation's first steps, and DFT finished it. No distortion of lower symmetry was looked for, except any that an order of spins or orbitals brings, so the crystal may be unstable against one.", "The values with spin–orbit coupling rest on a further run, with no atom moved. All the others leave it out.", "The hull is built from a list of measured and predicted phases of these elements, in the same method. Most of those were relaxed by a learned potential and then loosely by DFT, which in a few left the potential's cell as it was.", "In our tests the cohesive energies of 22 transition metals missed by 0.4 eV per atom on average, and a compound carries its elements' errors in proportion.", "A label such as Se1 counts that element's sites, in the structure's order.", "The formation energy is relative to fcc Ag, α-Ga, trigonal Te and trigonal Se.", "Our list of phases has no other structure of this formula, so none was compared.", "The relaxed crystal is itself among the listed phases, one from the Materials Project.", "r²SCAN+rVV10 puts Cu's and Ag's filled d levels too high, so such a compound's gap is typically 0.6 to 1.1 eV too narrow, and can close."], "structure": {"cell": {"a": 12.629, "b": 6.01, "c": 6.144, "beta": 117.71}, "sites": [["Ag", "4c", 0.1343, 0, 0.8754], ["Ga", "4c", 0.1276, 0.4748, 0.3867], ["Te", "2a", 0, 0.7146, 0], ["Se", "2b", 0, 0.2561, 0.5], ["Se", "4c", 0.251, 0.2306, 0.286]], "relaxed_in": "r²SCAN+rVV10", "before_relaxation": {"source": "a calculated one from the Materials Project", "space_group": "C2", "cell": {"a": 12.964, "b": 6.121, "c": 6.176, "beta": 117.53}, "sites": [["Ag", "4c", 0.1281, 0, 0.8708], ["Ga", "4c", 0.1294, 0.4825, 0.3898], ["Te", "2a", 0, 0.7194, 0], ["Se", "2b", 0, 0.2664, 0.5], ["Se", "4c", 0.25, 0.2397, 0.28]]}}, "values": {"formation_energy_eV_per_atom": -0.453, "energy_above_hull_meV_per_atom": 12, "cohesive_energy_eV_per_atom": 3.33, "band_gap_eV": 0.82, "gap_is_direct": true, "least_direct_gap_eV": 0.82, "density_g_per_cm3": 5.79, "volume_Å3_per_atom": 25.81, "magnetic_order": "none", "formation_energy_with_spin_orbit_eV_per_atom": -0.449, "band_gap_with_spin_orbit_eV": 0.75, "least_direct_gap_with_spin_orbit_eV": 0.75, "dimensions_of_bonding": 3, "is_polar": true, "nearest_neighbours_Å": {"Ga–Se": 2.42, "Ga–Te": 2.6, "Ag–Se": 2.63}, "neighbours": {"Ag": "3 Se (1 at 2.63 and 2 at 2.65 Å) and 1 Te at 2.76 Å [AgSe₃Te tetrahedron, angles 102 to 121°]", "Ga": "3 Se (2 at 2.42 and 1 at 2.43 Å) and 1 Te at 2.60 Å [GaSe₃Te tetrahedron]", "Te": "2 Ga at 2.60 Å and 2 Ag at 2.76 Å", "Se1": "2 Ga at 2.42 Å and 2 Ag at 2.63 Å", "Se2": "2 Ga at 2.42 and 2.43 Å and 2 Ag at 2.65 Å"}, "shortest_distances_of_other_pairs_Å": {"Ag–Ag": 3.97}, "lowest_mixture_of_other_formulas": [{"formula": "Ga2Se3", "space_group": "Cc", "share_of_atoms": 0.625, "formation_energy_eV_per_atom": -0.694, "structure_is_from": "the Materials Project"}, {"formula": "Ag2Te", "space_group": "P2_1/c", "share_of_atoms": 0.375, "formation_energy_eV_per_atom": -0.081, "structure_is_from": "the Materials Project"}], "energy_above_that_mixture_meV_per_atom": 12}, "notes_on_the_results": {"notes": ["Through its 1 Te and 3 Se, Ag shares corners with 4 Ag (Ag–Se/Te–Ag 97 to 108°) and 8 Ga. Through its 1 Te and 3 Se, Ga shares corners with 8 Ag and 4 Ga (Ga–Se/Te–Ga 113 to 114°).", "No moments survive from a start with parallel spins.", "The band gap is direct, at Γ."]}, "run_times": {"relaxation_and_ground_state": ["The learned potential PET-MAD, first guess at the structure, which DFT may not use (8 atoms): 15 s on 4 vCPUs (Intel Xeon).", "r²SCAN+rVV10 single point, 4 runs (8 atoms): from 9 s (60 k-points) to 40 s (200 k-points) on 4 vCPUs, summing to 80 s.", "r²SCAN+rVV10 relaxation (8 atoms, 96 k-points, 6 steps): 33 s on 4 vCPUs (Intel Xeon 6975P-C).", "r²SCAN+rVV10 single point with band energies, 2 runs (8 atoms, 120 k-points): 22 s (bands at 5 k-points) and 59 s (bands at 194 k-points) on 4 vCPUs (Intel Xeon).", "r²SCAN+rVV10+SOC single point with band energies (8 atoms, 60 k-points, bands at 10 k-points): 30 s on 4 vCPUs (AMD EPYC).", "Together these used 16 vCPU-minutes."]}}